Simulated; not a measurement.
{"formula": "Ga3AlSb4", "space_group": "P-43m", "property": "barrier to an ion's migration", "of": {"ion": "Al", "charge": 3, "mechanism": "vacancy", "path": "the easiest"}, "method": {"name": "r²SCAN+rVV10 in a supercell, on paths from nudged elastic bands in the learned potential PET-MAD", "program": "The DFT code, with UPET 0.3.1 and ASE 3.30 for the paths", "known_error": "Ions with a charge of over 2, whose supercells err more, weren't tested against measurements, but plain r²SCAN missed 15 measured barriers of other vacancies by 0.12 eV on average."}, "notes": ["The values leave out spin–orbit coupling.", "The remaining notes are on the crystal's structure and ground state.", "Without spin–orbit coupling, a narrow gap in r²SCAN+rVV10 of a compound of Sb, Te, Hg or Tl can be too wide as well as too narrow.", "With spin–orbit coupling a gap in r²SCAN+rVV10 is usually too narrow, so it needn't be nearer the real one than the gap without."], "caution": "Some of these results are doubtful; see the notes after them.", "structure": {"cell": {"a": 6.119}, "sites": [["Ga", "3c", 0, 0.5, 0.5], ["Al", "1a", 0, 0, 0], ["Sb", "4e", 0.2507, 0.2507, 0.2507]], "relaxed_in": "r²SCAN+rVV10", "starting_structure": "an ordered model of a disordered alloy, made by putting other elements into a structure from the Materials Project or the Crystallography Open Database and relaxing it with the learned potential PET-OMat"}, "values": {"barrier_eV": null}, "ground_state": {"method": "r²SCAN+rVV10", "program": "dft", "energy_above_hull_meV_per_atom": 2, "magnetic_order": "none"}, "notes_on_the_results": {"notes": ["No barrier is given, since with the charge of Al as a simple ion, the saddle's supercell has no gap left, so either that isn't its charge or the supercell is too small.", "The search ran in the learned potential PET-MAD, in a supercell of 64 atoms that repeats every 12.2 Å, with the crystal's lattice held. The vacancy is made by removing Al³⁺, against a uniform background charge. A real vacancy may take a lower charge than that.", "Energies are counted from the vacancy's lowest form, and the potential's values, with the same correction for the cell's size, are in brackets. Those come from structures that the potential relaxed and DFT didn't. The hop calculated in r²SCAN+rVV10 is one of 6.12 Å along ⟨100⟩, with its saddle at 2.73 eV (2.79).", "The potential's own energies, on structures that it relaxed and DFT didn't, give 2.79 eV. Taken as they stand, DFT's give a path in all three directions at 2.73 eV, which includes −0.18 eV for the cell's size, from structures that the potential relaxed and DFT didn't. That figure fails a check, so it may be far off, and doesn't count as a value.", "In the supercell the potential has 2.97 eV for the saddle that limits its own easiest path, and on the same structures, with no atom moved, a second potential, PET-OMat, has 2.43 eV."]}, "run_times": {"this_property": ["The learned potential PET-MAD, relaxations and nudged elastic bands for a vacancy's hops (63 atoms, at least 2 paths, minima and saddles relaxed again with 255 atoms): 6.3 min on 16 vCPUs (AMD EPYC).", "The learned potential PET-MAD, finite-difference Hessian to precondition DFT's steps, 2 runs (63 atoms): 33 to 38 s each on 4 vCPUs (Intel Xeon).", "r²SCAN+rVV10 single point, 2 runs (63 atoms, 4 k-points, charged cell): 30 to 31 s each on 4 vCPUs (AMD EPYC).", "r²SCAN+rVV10 single point, 2 runs (63 atoms, 4 k-points, charged cell): 13 to 18 s each on 16 vCPUs (AMD EPYC).", "Together these used 2.0 vCPU-hours."]}}